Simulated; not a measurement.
{"formula": "GaAlSb2", "space_group": "P-4m2", "property": "a dopant's or impurity's charge states, levels and formation energy", "of": {"defect": "Si on Sb's site"}, "series": ["Guests on Sb's site in GaAlSb2 (P-4m2)", "Si on Sb's site in different crystals"], "results": {"r²SCAN+rVV10": {"method": {"name": "r²SCAN+rVV10 supercell at one k-point, searched from several starting structures in PBEsol, corrected for its size, and set against HSE06's band edges, with the energies of the states that are stable or nearly so from a larger supercell of 96 atoms at four k-points", "program": "VASP 6.6.1 for the supercells and the alignment of the band edges, and our DFT code for the host's permittivities, gap in HSE06 and competing phases, with our own scripts for the search, the relaxations and the size correction", "known_error": "As it's run here, 23 levels of single acceptors were 0.20 eV from measured ones on average, or 48% of their mean depth, and mostly too deep. It gave no value for 1 more, which may be the harder ones. The tests of the method as it's run here weren't blind: the calculation, and our rules for which values count, were refined after results on those cases had been seen, though nothing was fitted to them. With earlier builds and no larger supercell, a blind test missed our pass mark on 15 acceptors, whose depths were 0.20 eV from measured ones on average (75% of the mean depth), and mostly too large. Formation energies were checked only for 8 interstitial 3d metals in Si, and were 0.43 eV (16%) from measured ones on average, and mostly too low.", "formation_energies": "They are VASP's, all raised by 0.04 eV, which is our DFT code's difference from it on single points at a charge of −1, each with its own elements. That is because VASP's PAW files here are lighter."}, "values": {"host_band_gap_in_HSE06_eV": 1.09, "stable_charges": [0, -1], "transition_levels": [{"charges": "0/-1", "rests_on": "a hydrogen-like model with r²SCAN's band mass", "above_valence_band_eV": 0.02, "below_conduction_band_eV": 1.07, "kind": "shallow acceptor"}], "formation_energy_with_fermi_level_at_valence_band_top_eV": {"0": 0.91, "-1": 0.93}, "formation_energy_with_fermi_level_in_mid_gap_eV": 0.38, "growth_for_these_energies": {"favours_the_defect": "most", "chemical_potentials_from_elements_at_0_K_eV": {"Si": 0.0, "Sb": -0.41}, "in_equilibrium_with": ["elemental Ga", "elemental Si", "solid GaSb from the Materials Project"]}}, "bader_charges": {"method": "Bader's partition of r²SCAN+rVV10's density in our DFT code, on VASP's structures and spins, in units of e. They are usually much smaller than formal charges.", "by_the_cell's_charge": {"−1": {"guest": -1.22, "atom_that_it_replaces": -1.12, "nearest_neighbours": [{"element": "Ga", "count": 2, "mean_charge": 0.33, "in_the_perfect_crystal": 0.4}, {"element": "Al", "count": 2, "mean_charge": 1.83, "in_the_perfect_crystal": 1.84}]}}}, "second_code": {"method": "Our DFT code repeated the stable states in r²SCAN+rVV10 as single points on VASP's structures and spins, with its own PAW files and its own energies of the elements. It then searched each for a lower electronic state, with the spin free and the atoms held. The structures, the band edges, any change in a larger supercell and any hydrogen-like estimate are taken from the first calculation, so those aren't checked.", "formation_energy_from_the_elements_in_mid_gap": {"VASP_eV": 0.77, "dft_eV": 0.8, "difference_as_percent": 4.4}, "search_by_charge": {"−1": "It found no state more than 0.05 eV lower."}}}, "HSE06": {"method": {"name": "HSE06 supercell at one k-point, with the atoms relaxed from where r²SCAN+rVV10 left them after a search in PBEsol, and corrected for its size, with r²SCAN+rVV10's changes of energy in a larger supercell of 96 atoms at four k-points", "program": "Our DFT code, after the semilocal runs in VASP 6.6.1, with our own scripts for the search, the relaxations and the size correction", "known_error": "As it's run here, 22 levels of single acceptors were 0.12 eV from measured ones on average, or 29% of their mean depth. It gave no value for 2 more, which may be the harder ones. The tests of the method as it's run here weren't blind: the calculation, and our rules for which values count, were refined after results on those cases had been seen, though nothing was fitted to them."}, "values": {"host_band_gap_eV": 1.09, "stable_charges": [0, -1], "transition_levels": [{"charges": "0/-1", "rests_on": "a hydrogen-like model with r²SCAN's band mass", "above_valence_band_eV": 0.02, "below_conduction_band_eV": 1.07, "kind": "shallow acceptor"}]}}, "DD-RSH-CAM": {"method": {"name": "DD-RSH-CAM supercell at one k-point, with the atoms relaxed from where r²SCAN+rVV10 left them after a search in PBEsol, and corrected for its size, with r²SCAN+rVV10's changes of energy in a larger supercell of 96 atoms at four k-points", "program": "Our DFT code, after the semilocal runs in VASP 6.6.1, with our own scripts for the search, the relaxations and the size correction", "known_error": "As it's run here, 20 levels of single acceptors were 0.53 eV from measured ones on average, or 122% of their mean depth, and mostly too deep. We count that as a miss. It gave no value for 4 more, which may be the harder ones. The tests of the method as it's run here weren't blind: the calculation, and our rules for which values count, were refined after results on those cases had been seen, though nothing was fitted to them."}, "values": {"host_band_gap_eV": 1.16, "stable_charges": [0, -1], "transition_levels": [{"charges": "0/-1", "rests_on": "a hydrogen-like model with r²SCAN's band mass", "above_valence_band_eV": 0.02, "below_conduction_band_eV": 1.14, "kind": "shallow acceptor"}]}}}, "agreement": "The functionals r²SCAN+rVV10, HSE06 and DD-RSH-CAM agree that this defect can turn negative (an acceptor level), and that it is stable at a charge of 0 and −1. A level counts here however deep it is, and needn't dope the crystal. The one level that can be compared is (0/−1): r²SCAN+rVV10, HSE06 and DD-RSH-CAM make it shallow by the same hydrogen-like model, and differ by under 1% of the gap. These results aren't independent: the hybrids start from r²SCAN+rVV10's structures and spins, or from each other's, and try no other charge, and r²SCAN+rVV10 takes HSE06's band edges.", "formation_energy_from_the_elements_in_mid_gap": {"about": "The guest comes from its element at 0 K, and any atom that it replaces returns to its own, so no compound limits their chemical potentials. The Fermi level is in the middle of HSE06's gap, and each method has its own lowest charge there. The elements have r²SCAN's structures and magnetic orders in each method, but for weak moments and moves worth under 0.05 eV, and any change that r²SCAN found in a larger supercell is added in each. Unless it's noted otherwise, the r²SCAN and rev-vdW-DF2 values are VASP's, shifted by our DFT code's difference from it on single points in r²SCAN. The HSE06 value comes from the same code and supercells as its levels, with no dispersion forces. The rev-vdW-DF2 value comes from single points in VASP on r²SCAN's structures and spins, at each charge within 0.5 eV of the lowest in r²SCAN. HSE06's and rev-vdW-DF2's formation energies haven't been checked against measurements.", "r²SCAN+rVV10": {"program": "VASP, shifted towards our DFT code", "charge": -1, "energy_eV": 0.8}, "HSE06": {"program": "our DFT code", "charge": -1, "energy_eV": 0.8, "by_charge_with_fermi_level_at_valence_band_top_eV": {"−1": 1.35}}, "rev-vdW-DF2": {"program": "VASP, shifted towards our DFT code", "charge": -1, "energy_eV": 0.5}, "agreement": {"on_the_sign": "they agree", "spread_eV": 0.3, "spread_as_percent_of_the_mean_size": 43}}, "explaining_quantities": {"about": "These are for the first supercell, and the charges that came out stable, except those whose energy is only an estimate. Each functional relaxes from the last one's structure, and stops once it's predicted to gain under 8 meV more (16 in r²SCAN, after its first step), so distances may be a few hundredths of an Å off its own minimum, or still the last one's. One k-point can split bonds that should be equal, by as much as 6% for a soft centre in a narrow gap, and so a splitting of that size doesn't show a real distortion. A guest's move off its site may be false too. Orbitals are Kohn–Sham ones at the supercell's one k-point, which misses the band edges, and count from that functional's own valence-band top with no correction for the cell's charge, so they aren't transition levels. The nearest atoms needn't all be bonded.", "host_band_edges_on_r²SCAN+rVV10's_structure_with_the_mean_potentials_aligned": {"r²SCAN+rVV10": {"valence_band_top_eV": 0.0, "conduction_band_bottom_eV": 0.73}, "HSE06": {"valence_band_top_eV": -0.23, "conduction_band_bottom_eV": 0.86}}, "host_static_permittivity_in_r²SCAN_principal_values": [13.6, 13.6, 13.6], "r²SCAN+rVV10": {"moments_and_shares": "within VASP's atomic spheres", "nearest_atoms_of_the_replaced_atom_Å": {"Ga": [2.65, 2.65], "Al": [2.66, 2.66]}, "by_charge": {"-1": {"no_atom_moved_in_this_functional": true, "nearest_atoms_Å": {"Ga": [2.42, 2.43], "Al": [2.45, 2.45]}, "guest_off_its_site_Å": 0.01, "largest_move_of_a_host_atom_Å": 0.23, "the_cell's_moment_μB": 0, "highest_filled_orbital": {"eV": -0.08, "percent_on_the_guest": 3}, "lowest_empty_orbital": {"eV": 1.49, "percent_on_the_guest": 0}}}}, "HSE06": {"moments_and_shares": "Hirshfeld's and Voronoi's, in our DFT code", "nearest_atoms_of_the_replaced_atom_Å": {"Ga": [2.65, 2.65], "Al": [2.66, 2.66]}, "by_charge": {"-1": {"no_atom_moved_in_this_functional": true, "nearest_atoms_Å": {"Ga": [2.43, 2.43], "Al": [2.45, 2.45]}, "guest_off_its_site_Å": 0.01, "largest_move_of_a_host_atom_Å": 0.23, "the_cell's_moment_μB": 0, "highest_filled_orbital": {"eV": -0.12, "percent_on_the_guest": 3}, "lowest_empty_orbital": {"eV": 1.85, "percent_on_the_guest": 2}}}}, "DD-RSH-CAM": {"moments_and_shares": "Hirshfeld's and Voronoi's, in our DFT code", "nearest_atoms_of_the_replaced_atom_Å": {"Al": [2.65, 2.65], "Ga": [2.66, 2.66]}, "by_charge": {"-1": {"no_atom_moved_in_this_functional": true, "nearest_atoms_Å": {"Ga": [2.43, 2.43], "Al": [2.45, 2.45]}, "guest_off_its_site_Å": 0.01, "largest_move_of_a_host_atom_Å": 0.23, "the_cell's_moment_μB": 0, "highest_filled_orbital": {"eV": -0.11, "percent_on_the_guest": 3}, "lowest_empty_orbital": {"eV": 1.84, "percent_on_the_guest": 2}}}}}, "structure": {"host": {"relaxed_in": "r²SCAN+rVV10", "relaxed_by": "our DFT code", "cell": {"a": 4.338, "c": 6.129}, "sites": [["Ga", "1a", 0, 0, 0], ["Al", "1c", 0.5, 0.5, 0.5], ["Sb", "2g", 0, 0.5, 0.2487]], "starting_structure": "an ordered model of a disordered alloy, made by putting other elements into a structure from the Materials Project or the Crystallography Open Database and relaxing it with the learned potential PET-OMat"}, "defect_in_r²SCAN+rVV10": {"supercell_vectors_Å": [[-4.338, -8.677, -6.129], [4.338, -8.677, 6.129], [-8.677, 4.338, 6.129]], "the_16_nearest_atoms_from_the_guest_by_charge_Å": {"-1": [["Ga", 0.0, -1.98, -1.4], ["Ga", 0.0, 1.99, -1.39], ["Al", 2.01, 0.0, 1.41], ["Al", -2.01, 0.01, 1.41], ["Sb", -2.13, -2.15, -3.03], ["Sb", -2.13, 2.16, -3.03], ["Sb", 2.13, -2.16, -3.03], ["Sb", 2.12, 2.16, -3.03], ["Sb", 2.15, -2.14, 3.03], ["Sb", 2.16, 2.14, 3.03], ["Sb", -2.16, -2.13, 3.03], ["Sb", -2.17, 2.14, 3.03], ["Sb", 0.0, -4.3, -0.03], ["Sb", 4.3, -0.01, 0.0], ["Sb", -4.31, 0.01, 0.02], ["Sb", 0.0, 4.31, -0.03]]}}}, "notes": {"on all the methods": ["Charges from +1 to −1 were calculated, in a supercell of 48 atoms whose images lie 11.5 Å apart. There, at one mean-value k-point, away from Γ, VASP relaxed 16 defect structures with PBEsol, and then, with r²SCAN+rVV10, the best at each charge that the defect held. A relaxation stops, often at its first step in the second functional, once it is predicted to gain under 4 meV more in the first or 8 meV in the second (16 after its first step), and that gain is counted. One that runs out of steps may have up to 50 meV left. The size correction (after Kumagai and Oba) uses a static permittivity of 13.6. Of the structures in PBEsol, 4 began from random distortions, at a charge of −1. Where PBEsol left other forms near the best there, the lowest few were relaxed in r²SCAN+rVV10 too. That stage found no clearly lower state that is counted.", "Only the nearest neighbours are listed, so longer bonds may be left out.", "Every value leaves out spin–orbit coupling, which in r²SCAN+rVV10 narrows the host's gap by 0.21 eV (28%).", "The host was relaxed with its symmetry kept. On a coarser k-mesh that both codes took, VASP's gap with the supercell's PAW files differs from our DFT code's in HSE06 by +0.032 eV (+2.9%), and in DD-RSH-CAM by +0.132 eV (+11.2%). The conduction-band bottom is set by our DFT code's gap, so depths below it from VASP's cells would change by as much against VASP's own.", "DD-RSH-CAM's share of exact exchange comes from the electronic permittivity in r²SCAN, and wasn't made self-consistent. Fitted to the screening in the random-phase approximation on r²SCAN's bands, its inverse range is 1.15 Å⁻¹.", "The search can still miss a lower structure. In 91 settled defects of a random sample, twelve further random starting structures at each charge that they held lowered the least energy at some Fermi level by over 0.1 eV in 11, in r²SCAN's first supercell. The median of those falls was 0.4 eV (17% of the gap), and the largest 1.9 eV. Counting unstable charges too, 27 of 424 states fell by over 0.1 eV. This record's values include no such further random structures.", "To scale any error here, 0.1 eV is 9.1% of this crystal's gap in HSE06. The tests and other runs of ours that the methods' notes cite mostly used earlier builds of the programs."], "on r²SCAN+rVV10": ["Aligned by the mean electrostatic potential, HSE06's valence-band top lies 0.23 eV below r²SCAN+rVV10's, and its conduction-band bottom 0.13 eV above r²SCAN+rVV10's, whose gap is 0.73 eV with the supercell's settings. Unless it is said below, a deep level stays put while those edges move, so its depth changes by that edge's shift.", "With r²SCAN+rVV10, VASP also relaxed the states that are stable or nearly so in a larger supercell, of 96 atoms whose images lie 15.0 Å apart, and corrected them likewise. That changed their energies by −0.01 eV at −1. In that cell they and the perfect crystal were last relaxed with four k-points in place of one, which by itself changed their energies by up to 0.01 eV. The results include those changes, while the structures are the first cell's. Any other charge takes the change of the nearest one that was repeated. Counting from the valence-band top, the first cell alone gave (0/−1) shallow, about 0.022 eV from the valence-band top by a hydrogen-like model.", "The level (0/−1) is shallow: no deeper state of its hole was found by a search that began in PBEsol, and a hydrogen-like model with a calculated band mass of 0.3 free-electron masses binds it by roughly 0.022 eV.", "At a charge of −1, it has 2 Ga at 2.43 Å and 2 Al at 2.45 Å, where Sb had 2 Ga at 2.65 Å and 2 Al at 2.66 Å.", "These energies put the crystal 4 meV per atom above its competing phases of other formulas, which is within the functional's error, so it is taken as level with them, which narrows the chemical potentials' range or fixes them.", "With the Fermi level less than 0.16 eV below the conduction-band bottom its energy is below zero, so it would form until it had pushed the Fermi level back.", "The chemical potentials rest on energies at 0 K in r²SCAN+rVV10, by our DFT code, of the elements, the host and any competing phases, each relaxed within its symmetry and searched for lower magnetic states in small cells. Those phases were picked from lists of known and predicted crystals by earlier calculations and learned potentials' estimates, so one may have been missed. Unmeasured cells that seem to be only the host with a little of the guest weren't counted."], "on HSE06": ["Our DFT code then relaxed the perfect cell and two of the defect's structures in HSE06, on the same lattice but without dispersion forces. The perfect cell's atoms moved by up to 0.01 Å, which gained 0.00 eV, and the defect's structures were given the same moves beforehand. The valence-band top and the gap of 1.09 eV are HSE06's by our DFT code for the crystal's own cell, whose atoms were relaxed likewise, but on a k-mesh and with its symmetry kept. That hardly changed the gap.", "At each structure's end our DFT code searched for a lower electronic state, with the net spin free. The atoms were held in that search, so it can miss a state that is lower only once they have moved. For the states that count it found none more than 0.03 eV lower.", "With r²SCAN+rVV10, VASP also relaxed the states that are stable or nearly so in a larger supercell, of 96 atoms whose images lie 15.0 Å apart, and corrected them likewise. That changed their energies by −0.01 eV at −1. In that cell they and the perfect crystal were last relaxed with four k-points in place of one, which by itself changed their energies by up to 0.01 eV. HSE06 wasn't run in that cell, and its energies at those charges are given the same changes. Any other charge takes the change of the nearest one that was repeated.", "As the Fermi level rises through the gap, the defect's charge goes from 0 to −1. (0/−1) is shallow: no deeper state of its hole was found, and a hydrogen-like model with a calculated band mass of 0.3 free-electron masses binds it by roughly 0.022 eV. No positive state was found to be stable in the gap.", "Counting from the valence-band top, the study from r²SCAN+rVV10's energies, in the same gap, has (0/−1) shallow, about 0.022 eV from the valence-band top by a hydrogen-like model.", "At a charge of −1, it has 2 Ga at 2.43 Å and 2 Al at 2.45 Å, where Sb had 2 Ga at 2.65 Å and 2 Al at 2.66 Å.", "In HSE06 some of the charge is in a band at a charge of 0, so that state is left out.", "The defect's own relaxation in HSE06 gained 0.00 eV at −1.", "These further numbers aren't settled. A state at a charge of 0 isn't counted, since some of the charge is in a band. If it is counted, then by HSE06's own states, at 0 and −1, (0/−1) lies 0.08 eV above the valence-band top. The energy of so spread a hole depends on the cell. At its one k-point, the perfect crystal's highest filled level lies 0.19 eV below the valence-band top, and the hole gains up to 0.09 eV by exchange with itself.", "A shallow level's depth isn't the hybrid's own, since the model takes the mass and permittivity that the study in r²SCAN used."], "on DD-RSH-CAM": ["Our DFT code then relaxed the perfect cell and two of the defect's structures in DD-RSH-CAM, on the same lattice but without dispersion forces. The perfect cell's atoms moved by up to 0.02 Å, which gained 0.02 eV, and the defect's structures were given the same moves beforehand. The valence-band top and the gap of 1.16 eV are DD-RSH-CAM's by our DFT code for the crystal's own cell, whose atoms were relaxed likewise, but on a k-mesh and with its symmetry kept. That narrowed the gap by 0.01 eV. DD-RSH-CAM's share of exact exchange falls from 100% at short range to 8% at long range, which is the inverse of the crystal's electronic permittivity, and is half way between at 0.4 Å.", "At each structure's end our DFT code searched for a lower electronic state, with the net spin free. The atoms were held in that search, so it can miss a state that is lower only once they have moved. For the states that count it found none more than 0.03 eV lower.", "With r²SCAN+rVV10, VASP also relaxed the states that are stable or nearly so in a larger supercell, of 96 atoms whose images lie 15.0 Å apart, and corrected them likewise. That changed their energies by −0.01 eV at −1. In that cell they and the perfect crystal were last relaxed with four k-points in place of one, which by itself changed their energies by up to 0.01 eV. DD-RSH-CAM wasn't run in that cell, and its energies at those charges are given the same changes. Any other charge takes the change of the nearest one that was repeated.", "As the Fermi level rises through the gap, the defect's charge goes from 0 to −1. (0/−1) is shallow: no deeper state of its hole was found, and a hydrogen-like model with a calculated band mass of 0.3 free-electron masses binds it by roughly 0.022 eV. No positive state was found to be stable in the gap.", "Counting from the valence-band top, the study from r²SCAN+rVV10's energies, in HSE06's gap of 1.1 eV, has (0/−1) shallow, about 0.022 eV from the valence-band top by a hydrogen-like model.", "At a charge of −1, it has 2 Ga at 2.43 Å and 2 Al at 2.45 Å, where Sb had 2 Al at 2.65 Å and 2 Ga at 2.66 Å.", "In DD-RSH-CAM some of the charge is in a band at a charge of 0, so that state is left out.", "The defect's own relaxation in DD-RSH-CAM gained 0.00 eV at −1.", "These further numbers aren't settled. A state at a charge of 0 isn't counted, since some of the charge is in a band. If it is counted, then by DD-RSH-CAM's own states, at 0 and −1, (0/−1) lies 0.14 eV above the valence-band top. The energy of so spread a hole depends on the cell. At its one k-point, the perfect crystal's highest filled level lies 0.19 eV below the valence-band top, and the hole gains up to 0.14 eV by exchange with itself.", "A shallow level's depth isn't the hybrid's own, since the model takes the mass and permittivity that the study in r²SCAN used."]}, "run_times": ["HSE06 single point, with a search for lower states, in our DFT code (48 atoms): 128 s on 8 vCPUs (AMD EPYC).", "HSE06 relaxation, with a search for lower states, in our DFT code, 3 runs (48 atoms): 73 to 181 s each on 8 vCPUs (AMD EPYC).", "HSE06 band edges of the host in our DFT code (4 atoms): 7 s on 16 vCPUs (AMD EPYC).", "HSE06 relaxation of the host's own cell in our DFT code (4 atoms): 20 s on 8 vCPUs (Intel Xeon).", "HSE06 band edges of the host in our DFT code (4 atoms): 28 s on 8 vCPUs (Intel Xeon).", "DD-RSH-CAM single point, with a search for lower states, in our DFT code (48 atoms): 149 s on 8 vCPUs (AMD EPYC).", "DD-RSH-CAM relaxation, with a search for lower states, in our DFT code, 3 runs (48 atoms): 109 to 242 s each on 8 vCPUs (AMD EPYC).", "DD-RSH-CAM band edges of the host in our DFT code (4 atoms): 7 s on 16 vCPUs (AMD EPYC).", "DD-RSH-CAM relaxation of the host's own cell in our DFT code (4 atoms): 11 s on 8 vCPUs (AMD EPYC).", "DD-RSH-CAM band edges of the host in our DFT code (4 atoms): 43 s on 8 vCPUs (Intel Xeon).", "HSE06 single point of a reference in our DFT code, 2 runs (2 atoms): 7 to 18 s each on 8 vCPUs (AMD EPYC).", "r²SCAN+rVV10 single point, with a search for lower states, in our DFT code, 2 runs (48 atoms): 51 s each on 8 vCPUs (AMD EPYC, Intel Xeon).", "r²SCAN+rVV10 single point of a reference in our DFT code, 2 runs (2 atoms): 5 s each on 8 vCPUs (AMD EPYC, Intel Xeon)."]}